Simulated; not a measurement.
{"formula": "BiScTe3", "space_group": "R3m", "property": "point defect", "of": {"defect": "N on Te's site", "site": ["Te", "3a", 0, 0, 0.8221]}, "method": {"name": "HSE06 supercell at one k-point, with the atoms held where r²SCAN+rVV10 left them after a search in PBEsol, and corrected for its size", "program": "VASP 6.6.1, with our DFT code for the band gap and the permittivities, and pydefect 0.10.1 for the correction", "known_error": "Only two deep acceptors' levels were checked, which were 0.06 and 0.13 eV deeper than measured."}, "notes": ["Only the nearest neighbours are listed, so longer bonds may be left out.", "A shallow level's depth isn't the hybrid's own, since the model takes its mass and permittivity from the study in r²SCAN.", "The remaining notes are on the crystal's structure and ground state.", "Without spin–orbit coupling, the gap in r²SCAN+rVV10 of a compound of Pb, Bi or Po can be far wider than the real one, as it is in PbTe and Bi₂Te₃.", "With spin–orbit coupling a gap in r²SCAN+rVV10 is usually too narrow, so it needn't be nearer the real one than the gap without."], "caution": "Some of these results are doubtful; see the notes after them.", "structure": {"cell": {"a": 4.248, "c": 30.965}, "sites": [["Bi", "3a", 0, 0, 0], ["Sc", "3a", 0, 0, 0.2038], ["Te", "3a", 0, 0, 0.3895], ["Te", "3a", 0, 0, 0.5946], ["Te", "3a", 0, 0, 0.8221]], "relaxed_in": "r²SCAN+rVV10", "starting_structure": "a calculated one, made by putting other elements into a structure from the Materials Project or the Crystallography Open Database and relaxing it with the learned potential PET-OMat"}, "values": {"host_band_gap_eV": 1.29, "stable_charges": [0, -1], "transition_levels": [{"charges": "0/-1", "above_valence_band_eV": 0.0, "below_conduction_band_eV": 1.29, "kind": "shallow acceptor"}]}, "ground_state": {"method": "r²SCAN+rVV10", "program": "our DFT code", "energy_above_hull_meV_per_atom": 23, "magnetic_order": "none"}, "notes_on_the_results": {"notes": ["Charges from +1 to −1 were calculated, in a supercell of 50 atoms whose images lie 11.2 Å apart. There, at one mean-value k-point, away from Γ, VASP relaxed eleven defect structures with PBEsol, and then, with r²SCAN+rVV10, the best at each charge that the defect held. A relaxation stops, often at its first step in the second functional, once it is predicted to gain under 4 meV more in the first or 8 meV in the second, and that gain is counted. One that runs out of steps may have up to 50 meV left. The size correction (after Kumagai and Oba) uses a static permittivity of 17 to 43 by axis. Of three sites it is on the one that is lowest at a charge of −1, by 0.82 and 1.70 eV in PBEsol. Its other charges were started only there, and on another site its levels may differ.", "VASP then ran HSE06 on two of the defect's structures and on the perfect cell, with the atoms held. Those are the states that were stable in r²SCAN or might become so, and the hybrid hasn't tested any other charge. The valence-band top is the perfect cell's highest level, moved by r²SCAN's step from its k-point to the true top, and the gap of 1.3 eV is HSE06's by our DFT code. Spin–orbit coupling is left out, and may narrow that gap by up to about 1 eV.", "As the Fermi level rises through the gap, the defect's charge goes from 0 to −1. (0/−1) is shallow: no deeper state of its hole was found, and a hydrogen-like model with a calculated band mass of 0.59 free-electron masses binds it by under 0.01 eV. No positive state was found to be stable in the gap.", "Counting from the valence-band top, the study from r²SCAN+rVV10's energies, in the same gap, has (0/−1) shallow, under 0.01 eV from the valence-band top by a hydrogen-like model.", "At a charge of −1, it has 3 Sc at 2.01 Å, where Te had 3 Sc at 2.87 Å, and lies 0.9 Å off the site.", "In HSE06 some of the charge is in a band at a charge of 0, so that state is left out.", "These further numbers aren't settled. A state at a charge of 0 isn't counted, since some of the charge is in a band. If it is counted, then by HSE06's own states, at 0 and −1, (0/−1) lies 0.21 eV inside the valence band. The energy of so spread a hole depends on the cell. At its one k-point, the perfect crystal's highest filled level lies 0.41 eV below the valence-band top, and the hole gains up to 0.08 eV by exchange with itself."]}, "run_times": {"this_property": ["Our DFT code, r²SCAN single point, 2 runs (5 atoms): 5 s (64 k-points) and 17 s (338 k-points) on 4 vCPUs (Intel Xeon).", "Our DFT code, r²SCAN single point with band energies, 5 runs (5 atoms): from 4 s (121 k-points, bands at 4 k-points) to 8 s (64 k-points, bands at 49 k-points) on 4 vCPUs, summing to 30 s.", "Our DFT code, HSE06 single point with band energies (5 atoms, 100 k-points, bands at 3 k-points): 93 s on 16 vCPUs (AMD EPYC).", "Our DFT code, r²SCAN DFPT Γ-point phonons, permittivity and Born charges with their ground state (5 atoms, 169 k-points, further k-points of its own for the field's response): 38 s on 16 vCPUs (AMD EPYC).", "pydefect, finite-size charge corrections, 11 runs: 2 to 3 s each on 4 vCPUs, summing to 28 s.", "Its runs, timed or not, include those on the perfect crystal, and the semilocal search for the defect's structures."]}}